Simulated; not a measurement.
{"formula": "C18H36N8O8S2", "space_group": "P-1", "property": "orbital make-up of the electronic states", "method": {"name": "r²SCAN+rVV10, with Löwdin's projections of the states", "program": "our DFT code", "known_error": "In our tests on 61 crystals, our DFT code and VASP agreed within 0.05 eV on a centre and 1 point on a share nine times in ten, but another choice of orbitals often changes a share by 10 to 60% of itself, and typically moves a centre by 0.1 eV, or by 0.3 for an early metal's d and 0.7 for a metal's p."}, "notes": ["Our DFT code projects the states on free atoms' orbitals, made orthogonal by Löwdin's method, and our own script averages over energy, so counts and shares are approximate.", "A shell's centre is the mean energy of the middle 80% of its filled states, over all its element's atoms, and its marks are the means around their 10% and 90% points. Its count includes its share of the bonds, so a formally empty shell has one too.", "What a shell has below the lowest energy that is counted, as in the 2s bands of N, O and F, is left out, so its count can be short.", "Energies are from the valence-band top, and states are counted down to −12 eV. A shell may have gaps between its marks, so its centre is a mean and needn't be a level. Weight in a distant band can pull a mark far out, and the centre too.", "The shares of the highest filled and the lowest empty state are means over any states that are degenerate with them. Those within 0.3 eV can differ, since a flatter band nearby can outweigh that state.", "The rest of the states lies in shells that aren't named, such as most elements' outer s, or in no orbital, as between the atoms.", "The remaining notes are on the crystal's structure and ground state.", "The gap in r²SCAN+rVV10 is typically 20 to 30% too narrow, by our tests."], "values": {"filled_shells": {"C 2p": {"electrons_per_atom": 2.5, "centre_eV": -4.88, "lower_mark_eV": -8.6, "upper_mark_eV": -2.1}, "H 1s": {"electrons_per_atom": 0.6, "centre_eV": -5.8, "lower_mark_eV": -9.8, "upper_mark_eV": -2.2}, "O 2p": {"electrons_per_atom": 4.7, "centre_eV": -3.49, "lower_mark_eV": -8.0, "upper_mark_eV": -0.9}, "N 2p": {"electrons_per_atom": 3.9, "centre_eV": -5.68, "lower_mark_eV": -9.9, "upper_mark_eV": -1.1}, "S 3p": {"electrons_per_atom": 4.4, "centre_eV": -1.17, "lower_mark_eV": -4.7, "upper_mark_eV": -0.1}}, "shares_within_0.3_eV_of_the_valence_band_top_percent": {"S 3p": 77, "N 2p": 15, "C 2p": 3, "O 2p": 1, "H 1s": 1, "the rest": 2}, "shares_within_0.3_eV_of_the_conduction_band_bottom_percent": {"C 2p": 49, "N 2p": 29, "S 3p": 11, "H 1s": 2, "O 2p": 1, "the rest": 8}, "shares_of_the_highest_filled_state_percent": {"S 3p": 80, "N 2p": 13, "C 2p": 3, "O 2p": 1, "H 1s": 1, "the rest": 2}, "shares_of_the_lowest_empty_state_percent": {"C 2p": 49, "N 2p": 28, "S 3p": 10, "H 1s": 2, "O 2p": 1, "the rest": 9}}, "structure": {"cell": {"a": 5.275, "b": 10.332, "c": 11.717, "alpha": 73.23, "beta": 87.79, "gamma": 88.4}, "sites": [["C", "2i", 0.0232, 0.748, 0.0717], ["C", "2i", 0.0699, 0.5961, 0.1115], ["C", "2i", 0.0969, 0.737, 0.4026], ["C", "2i", 0.129, 0.626, 0.7653], ["C", "2i", 0.161, 0.4738, 0.818], ["C", "2i", 0.2272, 0.8305, 0.9917], ["C", "2i", 0.298, 0.9391, 0.2607], ["C", "2i", 0.346, 0.8342, 0.6269], ["C", "2i", 0.3642, 0.6858, 0.6919], ["H", "1a", 0, 0, 0], ["H", "1f", 0.5, 0, 0.5], ["H", "2i", -0.0024, 0.786, 0.1497], ["H", "2i", -0.0189, 0.9363, 0.3626], ["H", "2i", 0.0361, 0.3519, 0.2914], ["H", "2i", 0.113, 0.5597, 0.034], ["H", "2i", 0.0937, 0.6738, 0.8367], ["H", "2i", 0.1097, 0.1144, 0.2475], ["H", "2i", 0.1563, 0.2277, 0.9749], ["H", "2i", 0.1436, 0.3905, 0.4849], ["H", "2i", 0.2052, 0.4296, 0.7447], ["H", "2i", 0.237, 0.5728, 0.1666], ["H", "2i", 0.236, 0.2206, 0.5126], ["H", "2i", 0.3261, 0.4518, 0.8752], ["H", "2i", 0.3881, 0.1261, 0.1518], ["H", "2i", 0.4137, 0.6319, 0.626], ["H", "2i", 0.3914, 0.0696, 0.8436], ["H", "2i", 0.5041, 0.7735, 0.2586], ["H", "2i", 0.4728, 0.3277, 0.25], ["O", "2i", 0.1777, 0.9077, 0.6534], ["O", "2i", 0.1939, 0.9612, 0.9615], ["O", "2i", 0.4136, 0.7765, 0.9562], ["O", "2i", 0.4834, 0.1208, 0.4564], ["N", "2i", 0.1069, 0.2914, 0.5254], ["N", "2i", 0.1199, 0.8726, 0.3439], ["N", "2i", 0.264, 0.0709, 0.2173], ["N", "2i", 0.4922, 0.8761, 0.2246], ["S", "2i", 0.303, 0.6141, 0.3892]], "relaxed_in": "r²SCAN+rVV10", "starting_structure": "a measured one from the Crystallography Open Database"}, "ground_state": {"method": "r²SCAN+rVV10", "program": "our DFT code", "energy_above_hull_meV_per_atom": 99, "magnetic_order": "none"}, "notes_on_the_results": {"notes": ["The remaining notes are on the crystal's structure and ground state.", "Its volume ends 7% smaller than in the measured structure from which it began. The calculation leaves out thermal and zero-point expansion."]}, "run_times": {"this_property": ["Our DFT code, r²SCAN+rVV10 single point with density of states (72 atoms, 45 k-points, 330-point k-mesh for the density of states): 2.7 min on 16 vCPUs (AMD EPYC)."]}}